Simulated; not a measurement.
{"formula": "ZnInGaO4", "space_group": "R3m", "property": "a dopant's or impurity's charge states, levels and formation energy", "of": {"defect": "Bi on In's site"}, "series": ["Guests on In's site in ZnInGaO4 (R3m)", "Bi on In's site in different crystals"], "results": {"r²SCAN": {"method": {"name": "r²SCAN supercell at one k-point, searched from several starting structures in PBEsol, corrected for its size, and set against HSE06's band edges, with the energies of the states that are stable or nearly so from a larger supercell of 175 atoms", "program": "VASP 6.6.1 for the supercells and the alignment of the band edges, and our DFT code for the host's permittivities, gap in HSE06 and competing phases, with our own scripts for the search, the relaxations and the size correction", "known_error": "As it's run here, against 16 measured levels of s and p elements on a site (12 in Si or Ge), this method was 0.09 eV off on average, or 7% of the gap (34% at worst), where guessing mid-gap is 31% off. That passed our mark. It gave no value for 2 more. The tests of the method as it's run here weren't blind: the calculation, and our rules for which values count, were refined after results on those cases had been seen, though nothing was fitted to them. Formation energies were checked only for 8 interstitial 3d metals in Si, and were 0.43 eV (16%) from measured ones on average, and mostly too low.", "formation_energies": "They are VASP's, all raised by 0.05 eV, which is our DFT code's difference from it on single points at a charge of +1, each with its own elements. That is because VASP's PAW files here are lighter. At a charge of +2 the shifted energy still lies about 0.13 eV above our DFT code's."}, "values": {"host_band_gap_in_HSE06_eV": 3.03, "stable_charges": [2, 1, 0], "further_charges_may_be_stable": true, "transition_levels": [{"charges": "+2/+1", "above_valence_band_eV": 1.42, "below_conduction_band_eV": 1.61}, {"charges": "+1/0", "above_valence_band_eV": 1.62, "below_conduction_band_eV": 1.41}], "formation_energy_with_fermi_level_at_valence_band_top_eV": {"+2": -2.34, "+1": -0.92, "0": 0.7}, "formation_energy_with_fermi_level_in_mid_gap_eV": 0.59, "growth_for_these_energies": {"favours_the_defect": "most", "chemical_potentials_from_elements_at_0_K_eV": {"Bi": 0.0, "In": -1.43}, "in_equilibrium_with": ["the phases into which the crystal would decompose, in its place", "solid Bi₂O₃ from the Materials Project", "solid In₂O₃ from the Materials Project"]}, "unpaired_electrons": {"+2": 0, "+1": 1, "0": 0}, "capture_of_a_carrier": {"charge_before": 2, "captures": "electron", "zero_phonon_line_eV": 1.61, "relaxation_energy_eV": 0.91, "mean_phonon_energy_meV": 61, "huang_rhys_factor": 14.8, "classical_barrier_to_nonradiative_capture_eV": 0.14, "emission_peak_if_radiative_eV": 0.71, "emission_width_at_300_K_eV": 0.61}}, "bader_charges": {"method": "Bader's partition of r²SCAN's density in our DFT code, on VASP's structures and spins, in units of e. They are usually much smaller than formal charges.", "by_the_cell's_charge": {"+2": {"guest": 2.57, "atom_that_it_replaces": 1.96, "nearest_neighbours": [{"element": "O", "count": 6, "mean_charge": -1.21, "in_the_perfect_crystal": -1.31}]}, "+1": {"guest": 2.2, "atom_that_it_replaces": 1.96, "nearest_neighbours": [{"element": "O", "count": 6, "mean_charge": -1.24, "in_the_perfect_crystal": -1.31}]}, "0": {"guest": 1.95, "atom_that_it_replaces": 1.96, "nearest_neighbours": [{"element": "O", "count": 6, "mean_charge": -1.3, "in_the_perfect_crystal": -1.31}]}}}, "second_code": {"method": "Our DFT code repeated the stable states in r²SCAN as single points on VASP's structures and spins, with its own PAW files and its own energies of the elements. It then searched each for a lower electronic state, with the spin free and the atoms held. The structures, the band edges, any change in a larger supercell and any hydrogen-like estimate are taken from the first calculation, so those aren't checked.", "levels_above_valence_band": {"(+2/+1)": {"VASP_eV": 1.42, "dft_eV": 1.54, "difference_as_percent_of_the_gap": 4.3}, "(+1/0)": {"VASP_eV": 1.62, "dft_eV": 1.67, "difference_as_percent_of_the_gap": 1.7}}, "formation_energy_from_the_elements_in_mid_gap": {"VASP_eV": 1.96, "dft_eV": 2.02, "difference_as_percent": 2.6}, "search_by_charge": {"+2": "It found no state more than 0.05 eV lower.", "+1": "It found no state more than 0.05 eV lower.", "0": "It found no state more than 0.05 eV lower."}}, "g0w0": {"method": "Our DFT code ran G₀W₀ from r²SCAN, without spin–orbit coupling, on the host's own cell, with a k-mesh of 9×9×3, and on the defect's closed shells, with the supercell's 63 sites and one k-point. A closed shell's quasiparticle gives the level with the atoms held, and our own code corrects that for the cell's size, taking its charge as a point. VASP's energy of the relaxation that follows is added where an electron leaves, and subtracted where one arrives. A level that takes several electrons at once is the mean of its steps. These levels weren't converged in the cell's size or checked against measurements, and a d or f level can depend strongly on the functional from which G₀W₀ starts.", "host's_gap_eV": 3.63, "levels": {"(+2/+1)": {"r²SCAN's_level_as_percent_of_HSE06's_gap": 47, "G₀W₀'s_level_above_its_valence_band_eV": 1.74, "as_percent_of_its_gap": 48, "steps": [{"from_charge": 2, "to_charge": 1, "G₀W₀'s_level_with_the_atoms_held_eV": 2.65, "r²SCAN's_relaxation_energy_eV": 0.91, "change_in_a_larger_supercell_eV": -0.01}]}, "(+1/0)": {"r²SCAN's_level_as_percent_of_HSE06's_gap": 54, "G₀W₀'s_level_above_its_valence_band_eV": 1.86, "as_percent_of_its_gap": 51, "steps": [{"from_charge": 0, "to_charge": 1, "G₀W₀'s_level_with_the_atoms_held_eV": 1.13, "r²SCAN's_relaxation_energy_eV": 0.77, "change_in_a_larger_supercell_eV": -0.04}]}}}}, "HSE06": {"method": {"name": "HSE06 supercell at one k-point, with the atoms relaxed from where r²SCAN left them after a search in PBEsol, and corrected for its size, with r²SCAN's changes of energy in a larger supercell of 175 atoms", "program": "Our DFT code, after the semilocal runs in VASP 6.6.1, with our own scripts for the search, the relaxations and the size correction", "known_error": "As it's run here, against 18 measured levels of s and p elements on a site (13 in Si or Ge), this method was 0.08 eV off on average, or 9% of the gap (36% at worst), and mostly too high, where guessing mid-gap is 32% off. That passed our mark. The tests of the method as it's run here weren't blind: the calculation, and our rules for which values count, were refined after results on those cases had been seen, though nothing was fitted to them."}, "values": {"host_band_gap_eV": 3.06, "stable_charges": [2, 0], "further_charges_may_be_stable": true, "transition_levels": [{"charges": "+2/0", "above_valence_band_eV": 1.62, "below_conduction_band_eV": 1.44}]}}, "DD-RSH-CAM": {"method": {"name": "DD-RSH-CAM supercell at one k-point, with the atoms relaxed from where r²SCAN left them after a search in PBEsol, and corrected for its size, with r²SCAN's changes of energy in a larger supercell of 175 atoms", "program": "Our DFT code, after the semilocal runs in VASP 6.6.1, with our own scripts for the search, the relaxations and the size correction", "known_error": "As it's run here, against 16 measured levels of s and p elements on a site (13 in Si or Ge), this method was 0.10 eV off on average, or 10% of the gap (42% at worst), and mostly too high, where guessing mid-gap is 31% off. That passed our mark. It gave no value for 2 more. The tests of the method as it's run here weren't blind: the calculation, and our rules for which values count, were refined after results on those cases had been seen, though nothing was fitted to them."}, "values": {"host_band_gap_eV": 4.49, "stable_charges": [2, 0], "further_charges_may_be_stable": true, "transition_levels": [{"charges": "+2/0", "above_valence_band_eV": 2.77, "below_conduction_band_eV": 1.72}]}}}, "agreement": "The functionals r²SCAN, HSE06 and DD-RSH-CAM agree that this defect can turn positive (a donor level), but not on its charges: in r²SCAN it is stable at a charge of +2, +1 and 0; in HSE06 and DD-RSH-CAM at +2 and 0. A level counts here however deep it is, and needn't dope the crystal. Further charges may be stable in each. The one level that can be compared is (+2/0): HSE06 and DD-RSH-CAM put it 53% and 62% of the way up their gaps, and differ by 9% of the gap. These results aren't independent: the hybrids start from r²SCAN's structures and spins, or from each other's, and try no other charge, and r²SCAN takes HSE06's band edges.", "formation_energy_from_the_elements_in_mid_gap": {"about": "The guest comes from its element at 0 K, and any atom that it replaces returns to its own, so no compound limits their chemical potentials. The Fermi level is in the middle of HSE06's gap, and each method has its own lowest charge there. The elements have r²SCAN's structures and magnetic orders in each method, but for weak moments and moves worth under 0.05 eV, and any change that r²SCAN found in a larger supercell is added in each. Unless it's noted otherwise, the r²SCAN and rev-vdW-DF2 values are VASP's, shifted by our DFT code's difference from it on single points in r²SCAN. The HSE06 value comes from the same code and supercells as its levels, with no dispersion forces. The rev-vdW-DF2 value comes from single points in VASP on r²SCAN's structures and spins, at each charge within 0.5 eV of the lowest in r²SCAN. HSE06's and rev-vdW-DF2's formation energies haven't been checked against measurements. The charge in mid-gap is +1 in r²SCAN, +2 in HSE06, +1 in rev-vdW-DF2.", "r²SCAN": {"program": "VASP, shifted towards our DFT code", "charge": 1, "energy_eV": 2.02}, "HSE06": {"program": "our DFT code", "charge": 2, "energy_eV": 1.93, "by_charge_with_fermi_level_at_valence_band_top_eV": {"+2": -1.13, "0": 2.1}}, "rev-vdW-DF2": {"program": "VASP, shifted towards our DFT code", "charge": 1, "energy_eV": 1.58}, "agreement": {"on_the_sign": "they agree", "spread_eV": 0.44, "spread_as_percent_of_the_mean_size": 24}}, "explaining_quantities": {"about": "These are for the first supercell, and the charges that came out stable, except those whose energy is only an estimate. Each functional relaxes from the last one's structure, and stops once it's predicted to gain under 8 meV more (16 in r²SCAN, after its first step), so distances may be a few hundredths of an Å off its own minimum, or still the last one's. One k-point can split bonds that should be equal, by as much as 6% for a soft centre in a narrow gap, and so a splitting of that size doesn't show a real distortion. A guest's move off its site may be false too. Orbitals are Kohn–Sham ones at the supercell's one k-point, which misses the band edges, and count from that functional's own valence-band top with no correction for the cell's charge, so they aren't transition levels. The nearest atoms needn't all be bonded.", "host_band_edges_on_r²SCAN's_structure_with_the_mean_potentials_aligned": {"r²SCAN": {"valence_band_top_eV": 0.0, "conduction_band_bottom_eV": 1.76}, "HSE06": {"valence_band_top_eV": -0.96, "conduction_band_bottom_eV": 2.07}}, "host_static_permittivity_in_r²SCAN_principal_values": [9.4, 9.4, 13.0], "r²SCAN": {"moments_and_shares": "within VASP's atomic spheres", "nearest_atoms_of_the_replaced_atom_Å": {"O": [2.18, 2.19, 2.19, 2.19, 2.19, 2.19]}, "by_charge": {"+2": {"nearest_atoms_Å": {"O": [2.13, 2.13, 2.13, 2.14, 2.14, 2.14]}, "guest_off_its_site_Å": 0.0, "largest_move_of_a_host_atom_Å": 0.08, "the_cell's_moment_μB": 0, "highest_filled_orbital": {"eV": -0.12, "percent_on_the_guest": 0}, "lowest_empty_orbital": {"eV": 1.38, "percent_on_the_guest": 25}}, "+1": {"nearest_atoms_Å": {"O": [2.24, 2.24, 2.24, 2.25, 2.25, 2.25]}, "guest_off_its_site_Å": 0.03, "largest_move_of_a_host_atom_Å": 0.08, "the_cell's_moment_μB": 1, "moment_on_the_guest_μB": 0.12, "highest_filled_orbital": {"eV": 0.56, "percent_on_the_guest": 22}, "lowest_empty_orbital": {"eV": 1.1, "percent_on_the_guest": 22}}, "0": {"nearest_atoms_Å": {"O": [2.34, 2.34, 2.34, 2.34, 2.34, 2.35]}, "guest_off_its_site_Å": 0.01, "largest_move_of_a_host_atom_Å": 0.16, "the_cell's_moment_μB": 0, "highest_filled_orbital": {"eV": 0.58, "percent_on_the_guest": 19}, "lowest_empty_orbital": {"eV": 2.94, "percent_on_the_guest": 2}}}}, "HSE06": {"moments_and_shares": "Hirshfeld's and Voronoi's, in our DFT code", "nearest_atoms_of_the_replaced_atom_Å": {"O": [2.18, 2.18, 2.18, 2.18, 2.19, 2.19]}, "by_charge": {"+2": {"nearest_atoms_Å": {"O": [2.1, 2.1, 2.1, 2.11, 2.11, 2.11]}, "guest_off_its_site_Å": 0.0, "largest_move_of_a_host_atom_Å": 0.09, "the_cell's_moment_μB": 0, "highest_filled_orbital": {"eV": -0.15, "percent_on_the_guest": 0}, "lowest_empty_orbital": {"eV": 3.01, "percent_on_the_guest": 19}}, "0": {"nearest_atoms_Å": {"O": [2.32, 2.32, 2.33, 2.33, 2.33, 2.33]}, "guest_off_its_site_Å": 0.02, "largest_move_of_a_host_atom_Å": 0.16, "the_cell's_moment_μB": 0, "highest_filled_orbital": {"eV": 1.17, "percent_on_the_guest": 19}, "lowest_empty_orbital": {"eV": 4.26, "percent_on_the_guest": 1}}}}, "DD-RSH-CAM": {"moments_and_shares": "Hirshfeld's and Voronoi's, in our DFT code", "nearest_atoms_of_the_replaced_atom_Å": {"O": [2.18, 2.18, 2.18, 2.18, 2.19, 2.19]}, "by_charge": {"+2": {"nearest_atoms_Å": {"O": [2.09, 2.1, 2.1, 2.1, 2.1, 2.11]}, "guest_off_its_site_Å": 0.02, "largest_move_of_a_host_atom_Å": 0.1, "the_cell's_moment_μB": 0, "highest_filled_orbital": {"eV": -0.14, "percent_on_the_guest": 0}, "lowest_empty_orbital": {"eV": 4.61, "percent_on_the_guest": 18}}, "0": {"nearest_atoms_Å": {"O": [2.32, 2.32, 2.32, 2.32, 2.33, 2.33]}, "guest_off_its_site_Å": 0.01, "largest_move_of_a_host_atom_Å": 0.15, "the_cell's_moment_μB": 0, "highest_filled_orbital": {"eV": 1.68, "percent_on_the_guest": 21}, "lowest_empty_orbital": {"eV": 5.75, "percent_on_the_guest": 2}}}}}, "structure": {"host": {"relaxed_in": "r²SCAN", "relaxed_by": "our DFT code", "cell": {"a": 3.311, "c": 25.765}, "sites": [["Zn", "3a", 0, 0, 0], ["In", "3a", 0, 0, 0.2157], ["Ga", "3a", 0, 0, 0.4317], ["O", "3a", 0, 0, 0.0977], ["O", "3a", 0, 0, 0.3553], ["O", "3a", 0, 0, 0.5074], ["O", "3a", 0, 0, 0.9235]], "starting_structure": "a calculated one from the Materials Project"}, "defect_in_r²SCAN": {"supercell_vectors_Å": [[-4.966, -8.601, 0.0], [4.966, -8.601, 0.0], [-1.655, -4.779, 8.588]], "the_16_nearest_atoms_from_the_guest_by_charge_Å": {"+2": [["O", -1.6, -0.93, -1.06], ["O", 0.0, 1.85, -1.05], ["O", 1.61, -0.92, -1.05], ["O", 0.0, -1.85, 1.07], ["O", -1.6, 0.93, 1.08], ["O", 1.6, 0.93, 1.07], ["O", 0.0, 0.0, -3.03], ["In", -1.67, -2.9, -0.01], ["In", -3.35, 0.0, -0.01], ["In", 1.69, -2.9, -0.01], ["In", -1.67, 2.91, -0.01], ["In", 1.68, 2.91, -0.01], ["In", 3.36, 0.0, -0.01], ["O", 0.01, -0.01, 3.59], ["Ga", 1.65, -0.95, -3.09], ["Ga", -1.65, -0.95, -3.09]], "+1": [["O", 1.69, -0.97, -1.1], ["O", -1.69, -0.98, -1.11], ["O", 0.0, 1.95, -1.11], ["O", 0.0, -1.98, 1.07], ["O", -1.71, 0.99, 1.07], ["O", 1.71, 0.99, 1.07], ["O", 0.0, 0.0, -3.02], ["In", -1.67, -2.9, -0.04], ["In", 1.68, -2.9, -0.04], ["In", -3.35, 0.0, -0.04], ["In", 3.35, 0.0, -0.04], ["In", 1.67, 2.91, -0.04], ["In", -1.68, 2.91, -0.04], ["O", 0.0, 0.0, 3.54], ["Zn", 1.67, 0.96, 3.05], ["Zn", 0.01, -1.93, 3.05]], "0": [["O", 1.79, -1.03, -1.1], ["O", -1.79, 1.04, 1.1], ["O", 0.0, 2.06, -1.11], ["O", -1.78, -1.04, -1.11], ["O", 0.0, -2.07, 1.11], ["O", 1.79, 1.03, 1.11], ["O", 0.01, 0.0, -2.93], ["In", -3.35, 0.0, 0.0], ["In", 1.67, 2.9, -0.01], ["In", -1.67, -2.9, -0.01], ["In", -1.67, 2.9, 0.0], ["In", 1.67, -2.9, 0.0], ["In", 3.35, 0.0, 0.0], ["O", 0.0, 0.0, 3.56], ["Ga", 0.0, 1.92, -3.04], ["Ga", -1.66, -0.96, -3.04]]}}}, "notes": {"on all the methods": ["Charges from +2 to 0 were calculated, in a supercell of 63 atoms whose images lie 9.9 Å apart. There, at one mean-value k-point, away from Γ, VASP relaxed 25 defect structures with PBEsol, and then, with r²SCAN, the best at each charge that the defect held. A relaxation stops, often at its first step in the second functional, once it is predicted to gain under 4 meV more in the first or 8 meV in the second (16 after its first step), and that gain is counted. One that runs out of steps may have up to 50 meV left. The size correction (after Kumagai and Oba) uses a static permittivity of 9.4 to 13.0 by axis. Of the structures in PBEsol, 12 began from random distortions, at charges of +2, +1 and 0. Where PBEsol left other forms near the best there, the lowest few were relaxed in r²SCAN too. That stage found no clearly lower state that is counted.", "Spin–orbit coupling is left out, and could move a level in the 6p shell of Bi by half an eV or more, though hardly one in its 6s shell. No run was made at a negative charge, since the search stops where PBEsol shows no level of the defect's own for more electrons, so such a state isn't ruled out.", "Only the nearest neighbours are listed, so longer bonds may be left out.", "Every value leaves out spin–orbit coupling, which in r²SCAN narrows the host's gap by 0.02 eV (1%).", "The host was relaxed with its symmetry kept. On a coarser k-mesh that both codes took, VASP's gap with the supercell's PAW files differs from our DFT code's in HSE06 by −0.051 eV (−1.7%), and in DD-RSH-CAM by −0.065 eV (−1.5%). The conduction-band bottom is set by our DFT code's gap, so depths below it from VASP's cells would change by as much against VASP's own.", "DD-RSH-CAM's share of exact exchange comes from the electronic permittivity in r²SCAN, and wasn't made self-consistent. Fitted to the screening in the random-phase approximation on r²SCAN's bands, its inverse range is 1.45 Å⁻¹.", "The search can still miss a lower structure. In 91 settled defects of a random sample, twelve further random starting structures at each charge that they held lowered the least energy at some Fermi level by over 0.1 eV in 11, in r²SCAN's first supercell. The median of those falls was 0.4 eV (17% of the gap), and the largest 1.9 eV. Counting unstable charges too, 27 of 424 states fell by over 0.1 eV. This record's values include no such further random structures.", "To scale any error here, 0.1 eV is 3.3% of this crystal's gap in HSE06. The tests and other runs of ours that the methods' notes cite mostly used earlier builds of the programs."], "on r²SCAN": ["Aligned by the mean electrostatic potential, HSE06's valence-band top lies 0.96 eV below r²SCAN's, and its conduction-band bottom 0.32 eV above r²SCAN's, whose gap is 1.76 eV with the supercell's settings. Unless it is said below, a deep level stays put while those edges move, so its depth changes by that edge's shift.", "With r²SCAN, VASP also relaxed the states that are stable or nearly so in a larger supercell, of 175 atoms whose images lie 12.8 Å apart, and corrected them likewise. That changed their energies by 0.00 eV at +2, 0.00 eV at +1 and −0.04 eV at 0. The results include those changes, while the structures and the relaxation that follows a capture are the first cell's. Any other charge takes the change of the nearest one that was repeated. Counting from the valence-band top, the first cell alone gave (+2/+1) at 1.42 eV; (+1/0) at 1.66 eV.", "At a charge of +2, it has 6 O at 2.14 Å, where In had 6 O at 2.19 Å. At a charge of +1, with one unpaired electron and 88% of the atoms' spin on six O and one Bi, it has 6 O at 2.25 Å, where In had 6 O at 2.19 Å. At a charge of 0, it has 6 O at 2.34 Å, where In had 6 O at 2.19 Å.", "These energies put the crystal 22 meV per atom above its competing phases of other formulas, which is within the functional's error, so it is taken as level with them, which narrows the chemical potentials' range or fixes them.", "At a charge of +2 the defect can capture an electron from the conduction-band bottom, which frees 1.61 eV. The atoms then move, by 1.5 amu^½ Å in mass-weighted distance, and give 0.91 eV to phonons, so the emission peaks at 0.71 eV. Of that relaxation, 0.29 eV is the correction for the cell's size, mostly for the ions' polarisation beyond it. The motion and its forces are only those within the cell. By the forces that set off that motion, the phonons' mean energy is 61 meV, and so the Huang–Rhys factor is 15. That makes the band 0.56 eV wide at half its height in the cold, and 0.61 eV at 300 K. The two states' parabolas cross 0.14 eV up, which is the classical barrier to capture without light. Any error in HSE06's gap passes into these energies. Stiff modes rule the phonons' mean energy, so the Huang–Rhys factor is a lower bound. In our tests of an earlier version of this method in GaN, emission peaks were 0.15 to 0.9 eV too low, or 4 to 26% of its gap.", "O₂ is taken as no richer than at 1000 K and 1 bar, and all else is at 0 K. With the Fermi level less than 1.17 eV above the valence-band top its energy is below zero, so it would form until it had pushed the Fermi level back.", "The charge +1 is stable by only 0.10 eV, which is within this method's error, so it may not be stable at all. HSE06 often makes so wide a gap too narrow, by a few tenths of an eV or, in the widest, by over 2 eV, so levels may lie further from one edge or both than is given, and one just inside the true gap may be missed. The edges' error also passes into the formation energies of charged states, and of those with a shallow or localised carrier.", "The chemical potentials rest on energies at 0 K in r²SCAN, by our DFT code, of the elements, the host and any competing phases, each relaxed within its symmetry and searched for lower magnetic states in small cells. Those phases were picked from lists of known and predicted crystals by earlier calculations and learned potentials' estimates, so one may have been missed. Unmeasured cells that seem to be only the host with a little of the guest weren't counted.", "The formation energy depends only on the difference between the two chemical potentials, and other pairs may give the same."], "on HSE06": ["Our DFT code then relaxed the perfect cell and three of the defect's structures in HSE06, on the same lattice. The perfect cell's atoms moved by up to 0.01 Å, which gained 0.02 eV, and the defect's structures were given the same moves beforehand. The valence-band top and the gap of 3.06 eV are HSE06's by our DFT code for the crystal's own cell, whose atoms were relaxed likewise, but on a k-mesh and with its symmetry kept. That widened the gap by 0.03 eV.", "At each structure's end our DFT code searched for a lower electronic state, with the net spin free. The atoms were held in that search, so it can miss a state that is lower only once they have moved. For the states that count it found none more than 0.03 eV lower.", "With r²SCAN, VASP also relaxed the states that are stable or nearly so in a larger supercell, of 175 atoms whose images lie 12.8 Å apart, and corrected them likewise. That changed their energies by 0.00 eV at +2, 0.00 eV at +1 and −0.04 eV at 0. HSE06 wasn't run in that cell, and its energies at those charges are given the same changes. Any other charge takes the change of the nearest one that was repeated.", "As the Fermi level rises through the gap, the defect's charge goes from +2 to 0. (+2/0) lies 1.62 eV above the valence-band top and 1.44 eV below the conduction-band bottom. It takes more than one electron at once, but there the charge +1 lies 0.01 eV higher, so near that a negative U isn't shown. No negative state was found to be stable in the gap.", "Counting from the valence-band top, the study from r²SCAN's energies, in HSE06's gap of 3.03 eV on r²SCAN's structure, has (+2/+1) at 1.41 eV; (+1/0) at 1.62 eV.", "At a charge of +2, it has 6 O at 2.10 Å, where In had 6 O at 2.18 Å. At a charge of 0, it has 6 O at 2.33 Å, where In had 6 O at 2.18 Å.", "The defect's own relaxation in HSE06 gained 0.05 eV at +2, 0.03 eV at +1 and 0.02 eV at 0.", "The following capture's numbers are only for information, and aren't settled, since one of its two states isn't counted as stable. At a charge of 0 the defect can capture a hole from the valence-band top, which frees 1.61 eV. The atoms then move, by 1.4 amu^½ Å in mass-weighted distance, and give 0.83 eV to phonons, so the emission peaks at 0.78 eV. Of that relaxation, 0.32 eV is the correction for the cell's size, mostly for the ions' polarisation beyond it. The motion and its forces are only those within the cell. By the forces that set off that motion, the phonons' mean energy is 57 meV, and so the Huang–Rhys factor is 15. That makes the band 0.51 eV wide at half its height in the cold, and 0.57 eV at 300 K. The two states' parabolas cross 0.18 eV up, which is the classical barrier to capture without light. Any error in HSE06's gap passes into these energies. This capture is at the level (+1/0), 1.61 eV above the valence-band top and 1.45 eV below the conduction-band bottom. That isn't among the levels above, since the state at a charge of +1 misses being stable by 0.01 eV where it comes nearest. In that state, with one unpaired electron and 90% of the atoms' spin on one Bi and six O, it has 6 O at 2.22 Å, where In had 6 O at 2.18 Å.", "HSE06 often makes so wide a gap too narrow, by a few tenths of an eV or, in the widest, by over 2 eV, so levels may lie further from one edge or both than is given, and one just inside the true gap may be missed."], "on DD-RSH-CAM": ["Our DFT code then relaxed the perfect cell and three of the defect's structures in DD-RSH-CAM, on the same lattice. The perfect cell's atoms moved by up to 0.02 Å, which gained 0.06 eV, and the defect's structures were given the same moves beforehand. The valence-band top and the gap of 4.49 eV are DD-RSH-CAM's by our DFT code for the crystal's own cell, whose atoms were relaxed likewise, but on a k-mesh and with its symmetry kept. That widened the gap by 0.06 eV. DD-RSH-CAM's share of exact exchange falls from 100% at short range to 24% at long range, which is the inverse of the crystal's electronic permittivity, and is half way between at 0.3 Å.", "At each structure's end our DFT code searched for a lower electronic state, with the net spin free. The atoms were held in that search, so it can miss a state that is lower only once they have moved. For the states that count it found none more than 0.03 eV lower.", "With r²SCAN, VASP also relaxed the states that are stable or nearly so in a larger supercell, of 175 atoms whose images lie 12.8 Å apart, and corrected them likewise. That changed their energies by 0.00 eV at +2, 0.00 eV at +1 and −0.04 eV at 0. DD-RSH-CAM wasn't run in that cell, and its energies at those charges are given the same changes. Any other charge takes the change of the nearest one that was repeated.", "As the Fermi level rises through the gap, the defect's charge goes from +2 to 0. (+2/0) lies 2.77 eV above the valence-band top and 1.72 eV below the conduction-band bottom. It takes more than one electron at once, but there the charge +1 lies 0.04 eV higher, so near that a negative U isn't shown. No negative state was found to be stable in the gap.", "Counting from the valence-band top, the study from r²SCAN's energies, in HSE06's gap of 3.0 eV, has (+2/+1) at 1.41 eV; (+1/0) at 1.62 eV. That puts (+2/+1) 1.61 eV and (+1/0) 1.41 eV below HSE06's conduction-band bottom.", "At a charge of +2, it has 6 O at 2.10 Å, where In had 6 O at 2.18 Å. At a charge of 0, it has 6 O at 2.32 Å, where In had 6 O at 2.18 Å.", "The defect's own relaxation in DD-RSH-CAM gained 0.09 eV at +2, 0.03 eV at +1 and 0.01 eV at 0.", "The following capture's numbers are only for information, and aren't settled, since one of its two states isn't counted as stable. At a charge of 0 the defect can capture a hole from the valence-band top, which frees 2.73 eV. The atoms then move, by 1.5 amu^½ Å in mass-weighted distance, and give 0.91 eV to phonons, so the emission peaks at 1.81 eV. Of that relaxation, 0.33 eV is the correction for the cell's size, mostly for the ions' polarisation beyond it. The motion and its forces are only those within the cell. By the forces that set off that motion, the phonons' mean energy is 58 meV, and so the Huang–Rhys factor is 16. That makes the band 0.54 eV wide at half its height in the cold, and 0.60 eV at 300 K. The two states' parabolas cross 0.90 eV up, which is the classical barrier to capture without light. Any error in DD-RSH-CAM's gap passes into these energies. This capture is at the level (+1/0), 2.73 eV above the valence-band top and 1.76 eV below the conduction-band bottom. That isn't among the levels above, since the state at a charge of +1 misses being stable by 0.04 eV where it comes nearest. In that state, with one unpaired electron and 93% of the atoms' spin on one Bi and six O, it has 6 O at 2.21 Å, where In had 6 O at 2.18 Å.", "In our tests on oxides of Zn, Cd or main-group metals, DD-RSH-CAM's gap was usually wider than the measured one, in nine of them by 0.7 eV on average. So this gap may be too wide, and levels may lie nearer one edge or both than is given."]}, "run_times": ["HSE06 single point, with a search for lower states, in our DFT code (63 atoms): 171 s on 8 vCPUs (AMD EPYC).", "HSE06 relaxation, with a search for lower states, in our DFT code (63 atoms): 124 s on 8 vCPUs (AMD EPYC).", "HSE06 band edges of the host in our DFT code (7 atoms): 11 s on 16 vCPUs (AMD EPYC).", "HSE06 relaxation of the host's own cell in our DFT code (7 atoms): 36 s on 8 vCPUs (AMD EPYC).", "HSE06 band edges of the host in our DFT code (7 atoms): 19 s on 8 vCPUs (AMD EPYC).", "HSE06 relaxation, with a search for lower states, in our DFT code, 3 runs (63 atoms): 14 to 32 s each on one H200.", "DD-RSH-CAM single point, with a search for lower states, in our DFT code (63 atoms): 296 s on 8 vCPUs (AMD EPYC).", "DD-RSH-CAM relaxation, with a search for lower states, in our DFT code (63 atoms): 214 s on 8 vCPUs (AMD EPYC).", "DD-RSH-CAM band edges of the host in our DFT code (7 atoms): 19 s on 16 vCPUs (AMD EPYC).", "DD-RSH-CAM relaxation of the host's own cell in our DFT code (7 atoms): 60 s on 8 vCPUs (AMD EPYC).", "DD-RSH-CAM band edges of the host in our DFT code (7 atoms): 63 s on 8 vCPUs (Intel Xeon).", "DD-RSH-CAM relaxation, with a search for lower states, in our DFT code, 3 runs (63 atoms): 24 to 44 s each on one H200.", "HSE06 single point, with a search for lower states, in our DFT code (63 atoms): 15 s on one H200.", "DD-RSH-CAM single point, with a search for lower states, in our DFT code (63 atoms): 19 s on one H200.", "HSE06 single point of a reference in our DFT code, 2 runs (1 to 2 atoms): 26 to 30 s each on 8 vCPUs (AMD EPYC).", "r²SCAN single point, with a search for lower states, in our DFT code, 4 runs (63 atoms): 30 to 117 s each on 8 vCPUs (AMD EPYC).", "r²SCAN single point of a reference in our DFT code, 2 runs (1 to 2 atoms): 4 to 5 s each on 8 vCPUs (AMD EPYC).", "G₀W₀ of the host in our DFT code (7 atoms): 39 s on 16 vCPUs (AMD EPYC).", "G₀W₀ of a doped supercell in our DFT code, 2 runs (63 atoms): 85 to 88 s each on 16 vCPUs (AMD EPYC)."]}